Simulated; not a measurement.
{"formula": "Ti6GeN", "space_group": "R-3m", "property": "Bader charges", "method": {"name": "r²SCAN, with Bader's analysis of the density", "program": "our DFT code", "known_error": "In our tests on over 100 crystals, our DFT code's and VASP's mean charges of an element differed by 0.01 e in the median, and by about 0.3 e at most, in perchlorates, where our DFT code's match a calculation with all the electrons."}, "notes": ["A Bader charge is not an oxidation state: in a salt it's usually smaller, and in an alloy it also counts how the atoms share the space.", "Our own script averages the atoms' charges, and gives any maximum of the density on a bond between two like atoms of a non-metal or metalloid to those atoms.", "Electrons between the atoms, as in an electride, count as an atom's unless the density has a maximum there."], "structure": {"cell": {"a": 7.839, "c": 6.857}, "sites": [["Ti", "18h", 0.1299, 0.8701, 0.651], ["Ge", "3a", 0, 0, 0], ["N", "3b", 0, 0, 0.5]], "relaxed_in": "r²SCAN", "starting_structure": "a calculated one from the Alexandria database"}, "values": {"mean_charges_e": {"Ti": 0.64, "Ge": -1.77, "N": -2.08}, "mean_basin_volumes_Å3": {"Ti": 14.2, "Ge": 24.4, "N": 12.0}}, "ground_state": {"method": "r²SCAN", "program": "our DFT code", "energy_above_hull_meV_per_atom": 84, "magnetic_order": "none"}, "run_times": {"this_property": ["Our DFT code, r²SCAN single point with Bader charges (8 atoms, 800 k-points): 31 s on 4 vCPUs (AMD EPYC)."]}}